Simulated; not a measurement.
{"material": "amorphous Si₀.₈Al₀.₂O₁.₉ on 4H-SiC", "family": "amorphous insulators on GaN and silicon carbide", "design": {"channel": "4H-SiC", "host": "Si", "guest": "Al", "share": 0.2, "nitrogen": 0}, "what": "one cell of amorphous Si₀.₈Al₀.₂O₁.₉", "formula": "Al8O76Si32", "method": "Quenched from the melt with the learned potential PET-MAD, which also gave the vibrations, and relaxed with its cell in r²SCAN (our DFT code). The gap with vibrations is from one snapshot, so its difference from the gap at rest is noisy. A gap is at Γ. It passes over one filled level for every 20 anions, and up to as many empty ones that are spread over fewer than ten atoms. The optical permittivity is from r²SCAN in VASP.", "check_against_measurements": {"summary": "Barriers for holes were compared with 18 photoemission values from three groups, mostly of simple oxides on GaN. A change of insulator within one group's values was 0.63 eV off, against 1.03 eV for predicting no change, but among the metal oxides alone it was hardly better than predicting no change. Barriers for electrons failed the same check (1.6 eV off, no better than no change), and oxynitrides, the interface's own dipole and the other properties are unchecked.", "properties": {"barrier for holes": {"bar": "missed, with an error in a change of 0.63 eV, where 0.5 was allowed and predicting no change gives 1.03", "least_change_taken_as_resolved": "0.65 eV"}}, "failed": {"barrier for electrons": "an error in a change of 1.63 eV, against a bar of 0.50 and 1.60 for predicting no change"}}, "known_limit": "Against 12 measured cases on GaN and SiC, ten of this method's conduction edges were within about 0.8 eV, as often high as low. MgO's was about 3 eV too low, and that of an oxide of Al and Ti 1.5 eV too high. So a change in the barrier for electrons between insulators was no better than predicting none.", "caveats": ["By our own rule, a cell is partly crystallised if its cations' strongest Bragg peak is over half a perfect crystal's. Glassy ones have 0.15 to 0.4 of it, and some lie between.", "The hybrid's gaps of these glasses can miss those of real films by about 2 eV either way. Silica's is 9.9 eV against a measured 8.9 (Afanas'ev and Stesmans, 2000), and MgO's barriers on GaN are 2.3 eV for holes and 0.1 for electrons, against a measured 1.2 and 2.8 (Supardan and colleagues, 2019)."], "quench_ps": 13.8, "partly_crystallised": false, "density_g_cm3": 2.244, "optical_permittivity_zz": 2.137, "gap_ev": {"r2scan": 5.449, "hse06": 6.557, "dielectric_dependent_pbe0": 9.586, "dielectric_dependent_pbe0_with_vibrations": 9.342}, "cations": {"Al": {"anions_around": 4.25, "median_bond_angstrom": 1.751}, "Si": {"anions_around": 4.0, "median_bond_angstrom": 1.622}}, "largest_force_left_ev_angstrom": 0.063, "structure_from_learned_potential": {"lattice_angstrom": [[11.962, 0.0, 0.0], [0.0, 11.962, 0.0], [0.0, 0.0, 11.962]], "sites_fractional": [["O", 0.5802, 0.7645, 0.9251], ["Si", 0.0446, 0.0584, 0.4905], ["O", 0.3798, 0.9844, 0.5622], ["Si", 0.9382, 0.0769, 0.055], ["Si", 0.0882, 0.907, 0.2886], ["O", 0.0269, 0.5976, 0.3481], ["O", 0.8118, 0.2585, 0.7972], ["Si", 0.3779, 0.2667, 0.146], ["Al", 0.2424, 0.8282, 0.7641], ["O", 0.6402, 0.1507, 0.8913], ["O", 0.8135, 0.6125, 0.874], ["O", 0.7437, 0.039, 0.3623], ["O", 0.2187, 0.634, 0.4527], ["O", 0.5087, 0.7897, 0.1264], ["Si", 0.768, 0.1502, 0.8614], ["O", 0.8635, 0.496, 0.0307], ["O", 0.5216, 0.9722, 0.9948], ["Si", 0.5521, 0.3149, 0.3409], ["O", 0.8758, 0.8191, 0.8132], ["O", 0.2502, 0.9683, 0.7943], ["O", 0.2886, 0.1673, 0.1806], ["Si", 0.2852, 0.2664, 0.6188], ["O", 0.6313, 0.8336, 0.3912], ["Si", 0.3608, 0.6299, 0.8864], ["O", 0.0116, 0.4117, 0.4626], ["O", 0.9484, 0.9403, 0.0027], ["Si", 0.7721, 0.3826, 0.3626], ["Al", 0.8745, 0.9868, 0.2794], ["O", 0.1138, 0.3405, 0.0124], ["Si", 0.5972, 0.489, 0.5023], ["O", 0.0876, 0.3962, 0.2552], ["Al", 0.7893, 0.6229, 0.0379], ["Si", 0.0991, 0.6863, 0.4177], ["O", 0.1521, 0.6024, 0.659], ["O", 0.1733, 0.3338, 0.5836], ["Si", 0.6059, 0.8946, 0.9092], ["O", 0.2361, 0.6048, 0.928], ["O", 0.3654, 0.5617, 0.5916], ["O", 0.595, 0.6201, 0.4605], ["O", 0.0003, 0.9849, 0.3706], ["Si", 0.2875, 0.0959, 0.8132], ["O", 0.5957, 0.2027, 0.4094], ["Si", 0.7206, 0.1597, 0.4388], ["O", 0.9345, 0.43, 0.8145], ["Si", 0.307, 0.0651, 0.4841], ["O", 0.4189, 0.1069, 0.8337], ["Si", 0.126, 0.6282, 0.001], ["Si", 0.9787, 0.817, 0.072], ["O", 0.0395, 0.735, 0.5301], ["O", 0.29, 0.7705, 0.6201], ["O", 0.58, 0.9732, 0.2203], ["O", 0.4578, 0.2814, 0.256], ["Si", 0.5461, 0.6936, 0.0358], ["Si", 0.2978, 0.0452, 0.2307], ["O", 0.1748, 0.9888, 0.2333], ["O", 0.8722, 0.4489, 0.3041], ["O", 0.0428, 0.1909, 0.4681], ["O", 0.8443, 0.123, 0.9711], ["O", 0.8162, 0.0423, 0.7828], ["Si", 0.0524, 0.6985, 0.6627], ["O", 0.5453, 0.8008, 0.5899], ["O", 0.2508, 0.1692, 0.7041], ["O", 0.7435, 0.9045, 0.6062], ["O", 0.3495, 0.7521, 0.8305], ["O", 0.5572, 0.4806, 0.6327], ["O", 0.7088, 0.718, 0.7122], ["O", 0.8742, 0.7372, 0.0657], ["O", 0.1325, 0.7971, 0.3453], ["O", 0.2257, 0.1621, 0.9156], ["Si", 0.9383, 0.3025, 0.774], ["Si", 0.0057, 0.4618, 0.3355], ["Si", 0.428, 0.4791, 0.6789], ["O", 0.4408, 0.621, 0.9969], ["O", 0.3056, 0.3766, 0.1294], ["O", 0.5972, 0.9103, 0.7743], ["O", 0.3722, 0.9646, 0.152], ["O", 0.4099, 0.5328, 0.8015], ["O", 0.5121, 0.4104, 0.4303], ["Al", 0.8205, 0.0247, 0.6306], ["Si", 0.6525, 0.8361, 0.6734], ["Si", 0.5525, 0.7459, 0.4555], ["Si", 0.6744, 0.9253, 0.3039], ["O", 0.6527, 0.6266, 0.0786], ["O", 0.0952, 0.7619, 0.0325], ["O", 0.0291, 0.2301, 0.8416], ["O", 0.4575, 0.217, 0.0487], ["O", 0.9629, 0.2954, 0.6424], ["O", 0.7235, 0.4445, 0.4766], ["O", 0.6636, 0.3681, 0.2811], ["O", 0.929, 0.6497, 0.6933], ["O", 0.3267, 0.1966, 0.5087], ["O", 0.7843, 0.8785, 0.2464], ["O", 0.9933, 0.8745, 0.1971], ["Si", 0.9182, 0.5195, 0.9107], ["Al", 0.5055, 0.1347, 0.9424], ["Al", 0.847, 0.9352, 0.8872], ["Si", 0.8311, 0.7022, 0.7698], ["O", 0.3456, 0.0426, 0.3563], ["O", 0.4244, 0.7712, 0.4294], ["O", 0.7244, 0.9248, 0.9593], ["O", 0.9584, 0.0192, 0.5827], ["O", 0.0276, 0.5952, 0.9139], ["O", 0.1328, 0.5569, 0.1113], ["O", 0.7446, 0.129, 0.565], ["Si", 0.1112, 0.2231, 0.9518], ["Al", 0.1636, 0.4144, 0.1299], ["O", 0.1749, 0.0223, 0.4948], ["O", 0.0567, 0.1301, 0.0363], ["Al", 0.3968, 0.8446, 0.5526], ["Si", 0.2575, 0.6379, 0.5812], ["Si", 0.0482, 0.3085, 0.5386], ["Si", 0.4954, 0.9232, 0.1261], ["O", 0.8088, 0.2537, 0.3949], ["O", 0.3764, 0.354, 0.6679], ["O", 0.1019, 0.7921, 0.7444], ["O", 0.898, 0.0844, 0.1798]]}, "structure_after_r2scan": {"lattice_angstrom": [[12.078, 0.141, 0.041], [0.141, 11.845, -0.303], [0.041, -0.303, 12.066]], "sites_fractional": [["O", 0.5849, 0.7632, 0.92], ["Si", 0.0411, 0.0575, 0.4897], ["O", 0.3733, 0.9808, 0.5633], ["Si", 0.9316, 0.0831, 0.0568], ["Si", 0.0856, 0.9074, 0.286], ["O", 0.0199, 0.5958, 0.3575], ["O", 0.8112, 0.2618, 0.8032], ["Si", 0.3741, 0.2635, 0.1562], ["Al", 0.2416, 0.8275, 0.7642], ["O", 0.6376, 0.157, 0.894], ["O", 0.8219, 0.6185, 0.871], ["O", 0.7426, 0.035, 0.3641], ["O", 0.2177, 0.6387, 0.446], ["O", 0.511, 0.7927, 0.1201], ["Si", 0.7642, 0.1544, 0.8617], ["O", 0.8686, 0.5041, 0.0261], ["O", 0.5273, 0.9748, 0.9967], ["Si", 0.5558, 0.3127, 0.3414], ["O", 0.8798, 0.8231, 0.8091], ["O", 0.2501, 0.9703, 0.7858], ["O", 0.2862, 0.1675, 0.1953], ["Si", 0.2827, 0.266, 0.6232], ["O", 0.6283, 0.8341, 0.3863], ["Si", 0.3605, 0.6322, 0.8839], ["O", 0.0162, 0.4108, 0.468], ["O", 0.9505, 0.9449, 0.0004], ["Si", 0.7748, 0.3731, 0.3668], ["Al", 0.8727, 0.9823, 0.2719], ["O", 0.1138, 0.3469, 0.0117], ["Si", 0.6008, 0.4922, 0.5017], ["O", 0.0883, 0.3986, 0.2558], ["Al", 0.7919, 0.6312, 0.032], ["Si", 0.0954, 0.689, 0.4181], ["O", 0.1535, 0.6002, 0.6476], ["O", 0.1691, 0.3344, 0.5967], ["Si", 0.6113, 0.8934, 0.9087], ["O", 0.2413, 0.6033, 0.9315], ["O", 0.363, 0.5535, 0.5788], ["O", 0.6052, 0.6218, 0.4598], ["O", 0.9968, 0.9893, 0.3672], ["Si", 0.2872, 0.0969, 0.8161], ["O", 0.5962, 0.2036, 0.4125], ["Si", 0.7189, 0.1571, 0.4431], ["O", 0.9386, 0.4307, 0.8121], ["Si", 0.2994, 0.056, 0.4849], ["O", 0.4166, 0.1028, 0.8412], ["Si", 0.1307, 0.6288, 0.0032], ["Si", 0.9795, 0.8229, 0.0663], ["O", 0.0414, 0.7427, 0.5336], ["O", 0.2935, 0.7657, 0.6222], ["O", 0.5803, 0.9752, 0.2217], ["O", 0.4592, 0.28, 0.2602], ["Si", 0.5497, 0.6942, 0.0274], ["Si", 0.2954, 0.0418, 0.2342], ["O", 0.1753, 0.9822, 0.2318], ["O", 0.8746, 0.4373, 0.3123], ["O", 0.047, 0.1901, 0.4697], ["O", 0.8399, 0.12, 0.9681], ["O", 0.8119, 0.0437, 0.7802], ["Si", 0.0546, 0.6988, 0.6609], ["O", 0.5498, 0.8038, 0.5895], ["O", 0.2569, 0.1777, 0.7149], ["O", 0.7452, 0.9016, 0.6049], ["O", 0.3446, 0.7555, 0.836], ["O", 0.5567, 0.486, 0.6291], ["O", 0.7153, 0.7176, 0.7094], ["O", 0.8764, 0.745, 0.0586], ["O", 0.1203, 0.7945, 0.3406], ["O", 0.217, 0.1554, 0.921], ["Si", 0.937, 0.2998, 0.7752], ["Si", 0.0051, 0.4579, 0.3431], ["Si", 0.4271, 0.479, 0.6688], ["O", 0.4463, 0.6217, 0.9871], ["O", 0.3023, 0.3747, 0.1385], ["O", 0.6004, 0.9107, 0.7765], ["O", 0.3738, 0.9671, 0.1487], ["O", 0.4056, 0.5367, 0.7906], ["O", 0.5161, 0.417, 0.4266], ["Al", 0.8176, 0.0247, 0.6287], ["Si", 0.6571, 0.8358, 0.6726], ["Si", 0.557, 0.7474, 0.4538], ["Si", 0.6736, 0.9234, 0.3024], ["O", 0.6562, 0.6283, 0.0699], ["O", 0.0979, 0.7659, 0.0328], ["O", 0.025, 0.2269, 0.8436], ["O", 0.4514, 0.2097, 0.0567], ["O", 0.9604, 0.2909, 0.6438], ["O", 0.7253, 0.4405, 0.4801], ["O", 0.6695, 0.3567, 0.2835], ["O", 0.9349, 0.6465, 0.6896], ["O", 0.3145, 0.1895, 0.5112], ["O", 0.7821, 0.8733, 0.2414], ["O", 0.9897, 0.8817, 0.1938], ["Si", 0.925, 0.5243, 0.9089], ["Al", 0.5053, 0.1322, 0.9462], ["Al", 0.8483, 0.9426, 0.8856], ["Si", 0.8367, 0.7034, 0.7667], ["O", 0.3409, 0.0308, 0.358], ["O", 0.4281, 0.7655, 0.433], ["O", 0.7283, 0.9244, 0.9571], ["O", 0.9545, 0.0228, 0.5802], ["O", 0.0354, 0.5943, 0.9145], ["O", 0.1362, 0.5628, 0.1132], ["O", 0.7386, 0.1285, 0.5681], ["Si", 0.1047, 0.2249, 0.9542], ["Al", 0.1629, 0.4185, 0.1329], ["O", 0.1692, 0.0132, 0.4936], ["O", 0.0444, 0.1442, 0.0425], ["Al", 0.3981, 0.8401, 0.558], ["Si", 0.2579, 0.6353, 0.5726], ["Si", 0.0485, 0.3089, 0.5444], ["Si", 0.4983, 0.9275, 0.1247], ["O", 0.81, 0.2449, 0.4008], ["O", 0.3799, 0.3522, 0.6589], ["O", 0.1037, 0.7902, 0.7481], ["O", 0.8852, 0.0851, 0.1789]]}, "run_times": ["r²SCAN and HSE06 on the channel's crystal in our DFT code (8 atoms): 8 s on 16 vCPUs (Intel Xeon).", "melt, quench and vibrations of the glass with PET-MAD, 6 runs (116 atoms): 2,184 to 2,346 s each on 4 vCPUs (AMD EPYC).", "r²SCAN relaxation of the glass in our DFT code, 6 runs (116 atoms): 107 to 225 s each on 16 vCPUs (AMD EPYC, Intel Xeon).", "levels of the glass in our DFT code, once with HSE06 and twice with dielectric-dependent PBE0, 6 runs (116 atoms): 189 to 423 s each on 16 vCPUs (AMD EPYC).", "melt and quench of the insulator on the channel with PET-MAD, 10 runs (296 atoms): 712 to 4,034 s each on 16 vCPUs (AMD EPYC, Intel Xeon).", "r²SCAN relaxation of the stack in our DFT code, 10 runs (392 atoms): 170 to 347 s each on 16 vCPUs (AMD EPYC, Intel Xeon)."]}